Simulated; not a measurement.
{"formula": "Li3Cr2NpS6", "space_group": "C2/m", "property": "orbital make-up of the electronic states", "method": {"name": "r²SCAN, with Löwdin's projections of the states", "program": "our DFT code", "known_error": "In our tests on 61 crystals, our DFT code and VASP agreed within 0.05 eV on a centre and 1 point on a share nine times in ten, but another choice of orbitals often changes a share by 10 to 60% of itself, and typically moves a centre by 0.1 eV, or by 0.3 for an early metal's d and 0.7 for a metal's p."}, "notes": ["Our DFT code projects the states on free atoms' orbitals, made orthogonal by Löwdin's method, and our own script averages over energy, so counts and shares are approximate.", "A shell's centre is the mean energy of the middle 80% of its filled states, over all its element's atoms, and its marks are the means around their 10% and 90% points. Its count includes its share of the bonds, so a formally empty shell has one too.", "In reality the 5f states of Np are much changed by spin–orbit coupling and by correlation, which are left out, so their figures are only a rough guide.", "The shares of the highest filled and the lowest empty state are means over any states that are degenerate with them. Those within 0.3 eV can differ, since a flatter band nearby can outweigh that state.", "The rest of the states lies in shells that aren't named, such as most elements' outer s, or in no orbital, as between the atoms. Most metals' empty p shells aren't projected on, so their neighbours' counts and shares take in part of that weight.", "The d shell of Np is wide enough to take in part of the neighbours' states, so its weight in the filled states can be too high.", "The remaining notes are on the crystal's structure and ground state.", "A partly filled 5f shell has several states in r²SCAN, and a calculation can end in one that is up to 0.1 eV per atom above the lowest, with another gap and another ranking of the magnetic orders.", "The ground state's moments on neptunium are the spins alone, without the orbital moments that spin–orbit coupling brings. The real moments on neptunium, and their order, may be quite different, or they may vanish.", "r²SCAN puts the filled 5f levels of neptunium too high and the empty ones too low, so the real gap may be much wider than r²SCAN's.", "With spin–orbit coupling a gap in r²SCAN is usually too narrow, so it needn't be nearer the real one than the gap without.", "r²SCAN can choose the wrong magnetic order, or give one to a crystal that really has none."], "caution": "The crystal's structure or ground state is in some doubt; see the notes after the results.", "structure": {"cell": {"a": 6.321, "b": 10.979, "c": 6.454, "beta": 109.04}, "sites": [["Li", "2a", 0, 0, 0], ["Li", "4g", 0, 0.332, 0], ["Cr", "4h", 0, 0.1671, 0.5], ["Np", "2d", 0, 0.5, 0.5], ["S", "4i", 0.2106, 0, 0.7364], ["S", "8j", 0.2392, 0.1845, 0.267]], "relaxed_in": "r²SCAN", "starting_structure": "a calculated one from the Alexandria database"}, "values": {"filled_shells": {"Cr 3d": {"electrons_per_atom": 4.7, "centre_eV": -2.99, "lower_mark_eV": -5.6, "upper_mark_eV": -1.7}, "Np 6d": {"electrons_per_atom": 2.1, "centre_eV": null, "lower_mark_eV": null, "upper_mark_eV": -2.5}, "Np 5f": {"electrons_per_atom": 4.2, "centre_eV": -0.49, "lower_mark_eV": -2.5, "upper_mark_eV": -0.1}, "S 3p": {"electrons_per_atom": 4.8, "centre_eV": -3.61, "lower_mark_eV": -5.3, "upper_mark_eV": -2.0}}, "shares_within_0.3_eV_of_the_valence_band_top_percent": {"Np 5f": 82, "S 3p": 9, "Cr 3d": 7, "the rest": 2}, "shares_within_0.3_eV_of_the_conduction_band_bottom_percent": {"Cr 3d": 55, "S 3p": 26, "Np 5f": 7, "Np 6d": 4, "the rest": 10}, "shares_of_the_highest_filled_state_percent": {"Np 5f": 84, "S 3p": 10, "Cr 3d": 4, "the rest": 2}, "shares_of_the_lowest_empty_state_percent": {"Cr 3d": 64, "S 3p": 18, "Np 6d": 9, "the rest": 9}}, "ground_state": {"method": "r²SCAN", "program": "our DFT code", "energy_above_hull_meV_per_atom": 52, "magnetic_order": "antiferromagnetic"}, "notes_on_the_results": {"notes": ["Part of Np 6d lies far down, among the s bands, which pull its lower mark down to −13.5 eV, and can pull its centre too, which comes out at −5.75 eV, so neither is given as a value.", "Energies are from the valence-band top, and states are counted down to −12 eV, or −17 for Cr 3d, Np 6d and S 3p. A shell may have gaps between its marks, so its centre is a mean and needn't be a level. Weight in a distant band can pull a mark far out, and the centre too.", "The remaining notes are on the crystal's structure and ground state.", "In its magnetic order, a distortion strains the crystal by up to 0.3% and shifts atoms by up to 0.03 Å, which is averaged out in the structure that is given."]}, "run_times": {"this_property": ["Our DFT code, r²SCAN single point with density of states (24 atoms, 75 k-points, 486-point k-mesh for the density of states, spin-polarised): 6.2 min on 16 vCPUs (Intel Xeon)."]}}